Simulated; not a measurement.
{"formula": "C24H18CuN8O2", "space_group": "P-1", "property": "band gap", "method": {"name": "HSE06, without phonons or spin–orbit coupling", "program": "dft", "known_error": "In our tests on nine magnetic oxides of copper, HSE06's gap was always wider than the measured one, by 1.4 eV on average."}, "notes": ["Whether the gap is direct is judged in the zone of the magnetic cell, which is twice as large as the crystal's primitive cell and folds its bands.", "Excitations within a partly filled d shell can absorb light far below this gap.", "The remaining notes are on the crystal's structure and ground state.", "r²SCAN makes azides too stable beside N₂. So an azide can seem stable though the real one would release energy by giving off N₂.", "r²SCAN+rVV10 can choose the wrong magnetic order, or give one to a crystal that really has none."], "values": {"band_gap_eV": 2.7, "gap_type": "direct", "least_direct_gap_eV": 2.7, "sizes_of_the_largest_moments_within_atomic_spheres_μB": {"Cu": 0.67}}, "structure": {"cell": {"a": 3.606, "b": 8.702, "c": 16.386, "alpha": 94.18, "beta": 96.21, "gamma": 100.92}, "sites": [["Cu", "1a", 0, 0, 0], ["C", "2i", 0.0444, 0.2838, 0.1095], ["C", "2i", 0.0831, 0.3769, 0.1834], ["C", "2i", 0.196, 0.3175, 0.2565], ["C", "2i", 0.2045, 0.4026, 0.3399], ["C", "2i", 0.2268, 0.0803, 0.176], ["C", "2i", 0.2703, 0.1657, 0.252], ["C", "2i", 0.2969, 0.11, 0.6067], ["C", "2i", 0.2876, 0.1841, 0.6843], ["C", "2i", 0.3834, 0.5708, 0.3568], ["C", "2i", 0.3761, 0.6461, 0.435], ["C", "2i", 0.463, 0.196, 0.5469], ["C", "2i", 0.4407, 0.3429, 0.7023], ["O", "2i", 0.0522, 0.3272, 0.3919], ["N", "2i", 0.1123, 0.1378, 0.1058], ["N", "2i", 0.3096, 0.3719, 0.9056], ["N", "2i", 0.3664, 0.2554, 0.9291], ["N", "2i", 0.4312, 0.1352, 0.9533], ["H", "2i", 0.0147, 0.4922, 0.1815], ["H", "2i", 0.0464, 0.6727, 0.9481], ["H", "2i", 0.1547, 0.1189, 0.7309], ["H", "2i", 0.1709, -0.0141, 0.5927], ["H", "2i", 0.2418, 0.5804, 0.4812], ["H", "2i", 0.284, 0.9624, 0.1693], ["H", "2i", 0.3618, 0.1156, 0.3075], ["H", "2i", 0.4211, 0.3977, 0.7627], ["H", "2i", 0.4677, 0.1404, 0.4858]], "relaxed_in": "r²SCAN+rVV10", "starting_structure": "a measured one from the Crystallography Open Database"}, "ground_state": {"method": "r²SCAN+rVV10", "program": "dft", "energy_above_hull_meV_per_atom": 300, "band_gap_eV": 1.36, "magnetic_order": "antiferromagnetic"}, "notes_on_the_results": {"notes": ["The remaining notes are on the crystal's structure and ground state.", "Its volume ends 8% smaller than in the measured structure from which it began. The calculation leaves out thermal and zero-point expansion."]}, "run_times": {"this_property": ["HSE06 single point with band energies (106 atoms, 6 k-points, bands at 6 k-points, spin-polarised): 99 s on 32 vCPUs (Intel Xeon)."]}}